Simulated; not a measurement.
{"formula": "Ir3PtCu2B3", "space_group": "Amm2", "property": "optical response and colour of a metal", "method": {"name": "r²SCAN", "program": "dft", "known_error": "In our tests on 21 metals, its reflectance near 633 nm missed the measured one by 4 percentage points in the median, but by 19 to 28 in copper, TiN and AuAl₂, and in an earlier test by 38 in VN."}, "notes": ["The spectrum is that of independent particles, without local fields or spin–orbit coupling. The free electrons' damping isn't calculated, but taken as 0.1 eV. The transitions between bands are smeared by 0.1 eV, and their lifetimes, which would smooth peaks and dips, are left out.", "A reflectance is a flat surface's at normal incidence, and the colour is that of its mirror reflection in daylight. They and ε are means over polarisations. The film is free-standing and has that mean ε, and the sunlight is AM1.5G. The sphere is far smaller than the wavelength, and a value for a range is a mean over photon energy.", "r²SCAN puts the filled d bands of Cu too high, so any transitions from them begin too low, in a true metal by some tenths of an eV.", "The lowest plasmon is taken as the first energy at which ε₁ rises through zero with an ε₂ under 2, or under 5 if that zero is sharp. The strongest peak of energy loss can lie far higher. Over 8 eV ε₁ often grazes zero, so the plasmon can be many eV wide, and another zero could have counted. Its energy hasn't been tested against measurement."], "values": {"unscreened_plasma_energy_of_free_electrons_eV": 4.62, "least_unscreened_plasma_energy_over_polarisations_eV": 3.68, "polarisation_of_plasmon_and_onset": "along a", "lowest_plasmon_eV": 23.86, "interband_onset_eV": null, "reflectance_percent": {"450 nm": 49, "550 nm": 51, "633 nm": 53, "650 nm": 54}, "permittivity_at_633_nm": {"ε1": 1.7, "ε2": 21}, "interband_ε2": {"0.5 eV": 38, "0.75 eV": 29, "1 eV": 25, "1.25 eV": 25, "1.5 eV": 26, "2 eV": 21, "3 eV": 14, "5 eV": 9.6}, "colour_CIELAB": {"L*": 77, "a*": 0, "b*": 2, "C*": 2}, "sunlight_absorbed_by_an_opaque_piece_percent": 44, "daylight_through_a_10_nm_film_percent": 23, "width_of_hyperbolic_range_eV": 0.0, "absorption_of_a_small_sphere_in_water_um2_per_um3": {"400 to 700 nm": 14, "700 to 1350 nm": 5.2}, "mean_interband_ε2_from_800_to_2500_nm": 27}, "structure": {"cell": {"a": 2.803, "b": 2.881, "c": 25.373}, "sites": [["Ir", "2a", 0, 0, 0], ["Ir", "2a", 0, 0, 0.3983], ["Ir", "2b", 0.5, 0, 0.1009], ["Pt", "2b", 0.5, 0, 0.7017], ["Cu", "2a", 0, 0, 0.2733], ["Cu", "2b", 0.5, 0, 0.8278], ["B", "2a", 0, 0, 0.1626], ["B", "2b", 0.5, 0, 0.5393], ["B", "2b", 0.5, 0, 0.9314]], "relaxed_in": "r²SCAN", "starting_structure": "a calculated one, made by putting other elements into a structure from the Materials Project or the Crystallography Open Database and relaxing it with the learned potential PET-OMat"}, "ground_state": {"method": "r²SCAN", "program": "dft", "energy_above_hull_meV_per_atom": 50, "magnetic_order": "none"}, "notes_on_the_results": {"notes": ["The free electrons' plasma energy is 4.62 eV (5.1 along a, 5.0 along b and 3.7 along c). The plasmon is given for light polarised along a, where the crystal conducts best. That polarisation's ε₁ first rises through zero at 1.20 eV, but with an ε₂ of 22 that is too damped to count as a plasmon. The lowest zero that is sharp, or has little loss, is the plasmon at 23.86 eV.", "For light polarised along a, the ε₂ of the transitions between bands is already over 1 at 0.3 eV, the lowest energy that is looked at, so no onset is given. A clear window, in which it stays under 1 just above the plasmon, is looked for only where the plasmon lies under 5 eV.", "At 633 nm, by axis, ε is 3.7 + 16i along a, −1.5 + 22i along b and 2.7 + 26i along c. Depending on the polarisation, it reflects 46% along a, 57% along b and 56% along c, a contrast of 11 points.", "The absorption of a small sphere of it in water has no strong, clear peak between 0.5 and 5 eV, but rises to 46 μm² per μm³ by 5 eV. The sphere's plasmon needs ε₁ near −3.5 and a small ε₂.", "From 1.78 eV to 3.31 eV, ε₁ is negative for one polarisation and positive for another, and that is the widest of several such stretches. But to count as hyperbolic it has to be larger in size than ε₂ in both, and no such range is 0.05 eV wide. Within that stretch it comes nearest at 2.44 eV, where ε is 6.3 + 17i along a, −2.8 + 18i along b and 0.92 + 20i along c."]}, "run_times": {"this_property": ["r²SCAN single point with independent-particle optics (9 atoms, 675 k-points, 114 bands, k·p interpolation between the k-points): 2.1 min on 4 vCPUs (AMD EPYC)."]}}